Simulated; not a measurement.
{"property": "core-level binding energies and their shifts (XPS)", "surface": "hydroxylated bixbyite In₂O₃(111), with 3.4 bridging OH per nm²", "species": "What this step leaves on the surface.", "step": "Surface group's replacement, on hydroxylated bixbyite In₂O₃(111), with 3.4 bridging OH per nm²: aniline replaces a surface OH with NHPh, releasing H₂O", "equation": "OH* + aniline → NHPh* + H₂O", "notation": "A star marks what is bound to the surface.", "molecules": ["aniline", "H₂O, water"], "structure_from": "r²SCAN+rVV10 in our DFT code relaxed it, after a search with a learned potential. In that functional the step's energy is -0.31 eV, where a negative one is downhill. That doesn't show that the step occurs, and the product may have lower forms.", "series": ["Core levels after a step on several surfaces: aniline replaces a surface OH with NHPh, releasing H₂O, changing the surface", "Core levels after a step on hydroxylated bixbyite In₂O₃(111), with 3.4 bridging OH per nm²: HY replaces a surface OH with Y, releasing H₂O, changing the molecule HY"], "slab": "The slab was cut from the bulk crystal, with 3 trilayers, of which the lowest is held. Water was split on it, at places that were sought with the learned potential PET-MAD and ranked in r²SCAN+rVV10. Its back has the same ending, which is held too. Here its cell has 77 O, 48 In, 17 H, N and 6 C in all, on 1.78 nm², which makes 0.56 of the added species per nm².", "definition": "A binding energy is the energy that takes one electron out of that atom's core shell, with the other electrons relaxed and the nuclei held, as in the main line of an X-ray photoelectron spectrum (XPS). It counts from the clean face's vacuum level, with the substrate's own lines held where they are on the clean face, as spectra are aligned in practice. A measured spectrum counts from the sample's Fermi level, and so lies several eV lower, so it's the distances between the lines here, the substrate's included, that compare with one. A shift is this line less the other, so that a positive one is a higher binding energy. Its initial-state part is the change in the depth of the shell's Kohn–Sham level without a hole, and its final-state part is the rest, which is negative where the hole is better screened. Satellites, multiplets and vibrations are left out.", "method": "Plane-wave PAW DFT in VASP 6.6.1, in r²SCAN, HSE06 and PBEsol, all on that one structure, with a cutoff of 450 eV, real-space projectors, Gaussian smearing of 0.05 eV, the Γ point, and the Coulomb kernel cut off across the vacuum. The PAW files are O, In_d, H, N_GW and C. Each energy is the difference of two self-consistent total energies, with and without the hole (ΔSCF). The hole is spherical and has no spin, and the rest of the core is frozen. The runs have no spin. The electron leaves the slab. Our own classical correction turns the thin slab, with a hole in every cell, into a thick solid with one hole. It treats the hole as a charge in a layered dielectric (after Komsa and Pasquarello, Phys. Rev. Lett. 110, 095505, 2013), whose permittivity is the slab's own answer to a field in r²SCAN. With a hole the bands' fillings are held, with few or no empty bands, so VASP's warnings of too few bands and of their order are expected. The energy is minimised until a step gains under 3 meV, or for at most 16 steps (twice, if those still gain over 30), in PBEsol from the ground state's orbitals, and then in each other functional from the last one's. That aims at the state which grows out of the ground state, though where the hole pulls an empty level down, electrons can drift into it. Charges are Bader's, from critic2, and count the hole's own. They're only a rough guide to a shift, since a hole makes its atom's basin swell, and the border between two atoms of one element moves easily. So a species' gain of Bader electrons overstates what the hole draws from the slab, most of all where its atom is bonded to the surface. A bond here is a distance within about 0.4 Å of the sum of two covalent radii.", "scale": "The calculation gives only differences, so each functional is made to match one measured line of each element, which no shift depends on: N 1s at 405.52 eV in NH3 gas (as given by Jana and Herbert, 2023); C 1s at 290.84 eV in CH4 gas (as given by Wang and Chong, 2025); In 3d5/2 at 443.9 eV from the Fermi level in indium (as given by the X-Ray Data Booklet), with HSE06 made to match r²SCAN on InMe3 gas instead; O 1s at 539.9 eV in H2O gas (as given by Ozaki et al., 2016). ", "known_errors": "Our lab check was on OH, water and small molecules on oxides, half of them on TiO₂. r²SCAN missed 14 measured shifts between two lines of one element in one sample by 0.30 eV on average, or 11% of their mean size (HSE06 by 0.31 eV and PBEsol by 0.29 eV), and by 1.1 at most, and had the right sign in 14 of the 14 of 0.2 eV or more. It missed 4 distances between lines of unlike elements by 0.34 eV on average, or 0.16% (HSE06 by 0.26 eV and PBEsol by 0.53 eV), and by 0.5 at most. That met our own marks. The scale of In is set in a metallic crystal, and carries over to other materials less well. On such scales r²SCAN's binding energies of gases were off from measurements by -0.1 to +0.1 eV for Sn, -1.2 to -0.3 eV for Ti, -1.1 to -0.3 eV for Cr, +0.3 to +0.4 eV for Fe and +0.2 to +0.9 eV for Co (at most 0.3%), and no other element was tested. A distance between such a line and another element's has that error too, and shifts between like compounds should be surer. On the molecules by which we chose the PAW files, r²SCAN's shifts differed on average from those of all-electron PySCF, whose whole core relaxes, by 0.04 eV for N (1%; 8 molecules; 0.02 eV in the final-state part alone), 0.05 eV for C (1%; 10 molecules; 0.03 eV in the final-state part alone), 0.04 eV for In (2%; 3 molecules; 0.08 eV in the final-state part alone) and 0.03 eV for O (2%; 8 molecules; 0.05 eV in the final-state part alone). In tests on a few insulators and semiconductors, a line moved by 0.03 eV on average and 0.16 at most with the holes twice as far apart, at the same coverage (21 holes, in PBEsol); by 0.03 eV on average and 0.10 at most with a thicker slab (9 holes, in PBEsol); by 0.01 eV on average and 0.08 at most with a finer k-mesh (15 holes, in PBEsol); by 0.03 eV on average and 0.13 at most with a cutoff of 600 eV and exact projectors (9 holes, in r²SCAN). Between our thin slabs of one compound, the distance of the substrate's own lines from each other varies by up to about 0.4 eV (0.7 in SrTiO₃). No shift of a surface species from a free molecule was checked against measurements, and such a one also has the error of the face's vacuum level. The lines are for this coverage, and include the field of the species in the other cells. In three PBEsol tests outside metals, a quarter of the coverage moved a line by 0.14 to 0.37 eV, or 14 to 27% of the species' change to the vacuum level. A line also depends on its structure: bonds 0.02 Å shorter moved one molecule's Hf 4f by 0.22 eV.", "substrate": {"about": "Its own lines are of a hole on one atom near the clean slab's middle, which is only 4 Å under its outermost atoms, moved by their initial-state shifts to the mean of that element's atoms there.", "binding_energy_eV": {"In 3d5/2": {"r²SCAN": 448.24, "HSE06": 448.26, "PBEsol": 448.19}, "O 1s": {"r²SCAN": 533.87, "HSE06": 533.83, "PBEsol": 534.06}}, "standard_deviation_of_those_atoms'_levels_in_r²SCAN_eV": {"In": 0.26, "O": 0.22}, "electronic_permittivity_in_the_slab's_middle_in_r²SCAN": 4.3, "change_of_the_vacuum_level_from_the_clean_face's_in_r²SCAN_eV": 0.17}, "lines": [{"line": "N 1s", "atom": "N1", "which_is": "N in C6H6N, bonded to H and C, and to In of the surface", "atoms_like_it_with_itself": 1, "bond_lengths_ang": {"H": [1.02], "C": [1.36], "surface In": [2.19]}, "height_over_the_clean_face's_outermost_heavy_atom_ang": 0.8, "binding_energy_eV": {"r²SCAN": 401.86, "HSE06": 401.86, "PBEsol": 401.95}, "shifts": [{"from": "free aniline's N bonded to 2 H and C", "eV": {"r²SCAN": -3.42, "HSE06": -3.42, "PBEsol": -3.36}, "initial-state_part_in_r²SCAN_eV": -1.25, "final-state_part_in_r²SCAN_eV": -2.17}], "in_r²SCAN": {"bader_charge_without_and_with_the_hole_e": [-1.33, -1.24], "species'_gain_of_bader_electrons_with_the_hole": 0.28, "correction_for_the_hole's_images_already_included_eV": 1.91}}, {"line": "C 1s", "atom": "C2", "which_is": "C in C6H6N, bonded to N and 2 C", "atoms_like_it_with_itself": 1, "bond_lengths_ang": {"N": [1.36], "C": [1.42, 1.43]}, "height_over_the_clean_face's_outermost_heavy_atom_ang": 0.9, "binding_energy_eV": {"r²SCAN": 290.01, "HSE06": 290.15, "PBEsol": 289.98}, "shifts": [{"from": "free aniline's C bonded to N and 2 C", "eV": {"r²SCAN": -1.33, "HSE06": -1.26, "PBEsol": -1.42}, "initial-state_part_in_r²SCAN_eV": 0.08, "final-state_part_in_r²SCAN_eV": -1.41}], "in_r²SCAN": {"bader_charge_without_and_with_the_hole_e": [0.48, -0.78], "species'_gain_of_bader_electrons_with_the_hole": 0.25, "correction_for_the_hole's_images_already_included_eV": 1.94}}, {"line": "C 1s", "atom": "C3", "which_is": "C in C6H6N, bonded to H and 2 C", "atoms_like_it_with_itself": 5, "bond_lengths_ang": {"H": [1.08], "C": [1.39, 1.43]}, "height_over_the_clean_face's_outermost_heavy_atom_ang": 0.8, "binding_energy_eV": {"r²SCAN": 288.54, "HSE06": 288.6, "PBEsol": 288.59}, "shifts": [{"from": "free aniline's C bonded to H and 2 C (the mean of 2 such atoms, at 289.86 eV in r²SCAN)", "eV": {"r²SCAN": -1.32, "HSE06": -1.32, "PBEsol": -1.37}, "initial-state_part_in_r²SCAN_eV": 0.15, "final-state_part_in_r²SCAN_eV": -1.47}], "in_r²SCAN": {"bader_charge_without_and_with_the_hole_e": [-0.14, -1.29], "species'_gain_of_bader_electrons_with_the_hole": 0.25, "range_of_the_like_atoms'_initial-state_shifts_from_this_one_eV": [-0.09, 0.43], "correction_for_the_hole's_images_already_included_eV": 1.92}}, {"line": "In 3d5/2", "atom": "In4", "which_is": "surface In bonded to 5 O, and to N of the species", "atoms_like_it_with_itself": 1, "bond_lengths_ang": {"O": [2.13, 2.16, 2.2, 2.22, 2.36], "species N": [2.19]}, "height_over_the_clean_face's_outermost_heavy_atom_ang": -1.2, "binding_energy_eV": {"r²SCAN": 448.37, "HSE06": 448.38, "PBEsol": 448.31}, "shifts": [{"from": "the substrate's own line", "eV": {"r²SCAN": 0.13, "HSE06": 0.12, "PBEsol": 0.12}, "initial-state_part_in_r²SCAN_eV": 0.08, "final-state_part_in_r²SCAN_eV": 0.05}], "in_r²SCAN": {"bader_charge_without_and_with_the_hole_e": [1.91, 2.33], "correction_for_the_hole's_images_already_included_eV": 1.75}}, {"line": "In 3d5/2", "atom": "In5", "which_is": "surface In bonded to 5 O", "atoms_like_it_with_itself": 1, "bond_lengths_ang": {"O": [2.1, 2.13, 2.16, 2.19, 2.26]}, "height_over_the_clean_face's_outermost_heavy_atom_ang": -1.5, "binding_energy_eV": {"r²SCAN": 448.52, "HSE06": 448.55, "PBEsol": 448.44}, "shifts": [{"from": "the substrate's own line", "eV": {"r²SCAN": 0.28, "HSE06": 0.29, "PBEsol": 0.25}, "initial-state_part_in_r²SCAN_eV": 0.34, "final-state_part_in_r²SCAN_eV": -0.06}], "in_r²SCAN": {"bader_charge_without_and_with_the_hole_e": [1.88, 2.26], "correction_for_the_hole's_images_already_included_eV": 1.73}}], "agreement_of_the_functionals": {"shifts_whose_sign_they_agree_on": 5, "shifts_whose_sign_they_disagree_on": 0, "their_mean_span": "0.06 eV, or 5% of the shifts' mean size"}, "clean_face's_top_atoms'_binding_energies_in_r²SCAN_eV": ["In bonded to 6 O, 1.2 Å deep: 448.66", "In bonded to 5 O, 1.3 Å deep: 448.44", "In bonded to 5 O, 1.7 Å deep: 448.78"], "structure": {"about": "In Å, with z along the outward normal. The atoms with lines are numbered, and the rest of the species and the slab's nearest atoms follow.", "cell_ang": [[14.324, 0.0, 0.0], [-7.162, 12.405, 0.0], [0.0, 0.0, 22.0]], "atoms": ["N1 0.00 0.00 0.00", "C2 -1.01 -0.89 0.16", "C3 -0.75 -2.29 0.07", "In4 0.84 0.32 -2.00", "In5 -2.96 0.19 -2.24", "C -1.76 -3.23 0.27", "C -3.07 -2.84 0.53", "C -3.35 -1.48 0.63", "C -2.36 -0.52 0.43", "H -0.31 0.93 0.26", "H 0.28 -2.63 -0.02", "H -1.49 -4.29 0.24", "H -3.85 -3.58 0.69", "H -4.35 -1.15 0.85", "H -2.59 0.53 0.57", "O -4.83 -0.64 -1.74", "O -1.04 0.88 -2.84", "O -3.25 0.21 -4.38", "O 0.66 -1.60 -2.96", "O -3.09 2.27 -1.57", "O 0.79 2.47 -1.53", "O 2.57 1.08 -3.17", "O -2.60 -1.99 -2.72", "O 2.66 -0.90 -1.12", "O 0.88 -4.16 -1.76", "H 2.50 -0.88 -0.17", "In -0.85 -3.16 -2.48", "O -1.45 -5.27 -2.67", "In 2.44 -2.86 -2.37", "In -1.16 3.09 -2.01", "In -4.73 -2.59 -2.52", "In -1.34 1.31 -4.94", "In 2.54 3.23 -2.38", "H -0.54 -7.53 0.16", "In -2.68 -1.79 -5.02", "In 4.24 0.12 -2.27", "O -0.77 -7.47 -0.77", "H -7.22 -4.31 0.15", "O -7.03 -4.14 -0.78"]}, "run_times": ["the ground state of a slab in VASP, in PBEsol and then r²SCAN and then HSE06, with its answer to a field (149 atoms): 3,289 s on 16 vCPUs (Intel Xeon).", "a core hole of a slab in VASP, in PBEsol and then r²SCAN and then HSE06, 5 runs (149 atoms): 1,963 to 3,255 s each on 16 vCPUs (AMD EPYC, Intel Xeon)."]}